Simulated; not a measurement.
{"material": "amorphous In₀.₈La₀.₂O₁.₅ on 4H-SiC", "family": "amorphous insulators on GaN and silicon carbide", "design": {"channel": "4H-SiC", "host": "In", "guest": "La", "share": 0.2, "nitrogen": 0}, "what": "one periodic stack of amorphous In₀.₈La₀.₂O₁.₅ and 4H-SiC(0001), with two interfaces", "formula": "In32La8C120H24O72Si120", "method": "Quenched from the melt with the learned potential PET-MAD, and partly relaxed in r²SCAN with the channel's inner planes held. The barriers use this stack's line-up, HSE06 edges for the channel, and dielectric-dependent PBE0 edges for the vibrating glass. The channel is two mirrored halves, whose backs are capped with hydrogen and face each other across a gap.", "check_against_measurements": {"summary": "Barriers for holes were compared with 18 photoemission values from three groups, mostly of simple oxides on GaN. A change of insulator within one group's values was 0.63 eV off, against 1.03 eV for predicting no change, but among the metal oxides alone it was hardly better than predicting no change. Barriers for electrons failed the same check (1.6 eV off, no better than no change), and oxynitrides, the interface's own dipole and the other properties are unchecked.", "properties": {"barrier for holes": {"bar": "missed, with an error in a change of 0.63 eV, where 0.5 was allowed and predicting no change gives 1.03", "least_change_taken_as_resolved": "0.65 eV"}}, "failed": {"barrier for electrons": "an error in a change of 1.63 eV, against a bar of 0.50 and 1.60 for predicting no change"}}, "known_limit": "Against 12 measured cases on GaN and SiC, ten of this method's conduction edges were within about 0.8 eV, as often high as low. MgO's was about 3 eV too low, and that of an oxide of Al and Ti 1.5 eV too high. So a change in the barrier for electrons between insulators was no better than predicting none.", "caveats": ["By our own rule, a cell is partly crystallised if its cations' strongest Bragg peak is over half a perfect crystal's. Glassy ones have 0.15 to 0.4 of it, and some lie between.", "The hybrid's gaps of these glasses can miss those of real films by about 2 eV either way. Silica's is 9.9 eV against a measured 8.9 (Afanas'ev and Stesmans, 2000), and MgO's barriers on GaN are 2.3 eV for holes and 0.1 for electrons, against a measured 1.2 and 2.8 (Supardan and colleagues, 2019)."], "quench_ps": 13.8, "partly_crystallised": false, "strongest_bragg_peak_of_the_cations": 0.394, "barriers_ev": {"electrons": -2.397, "holes": 2.439}, "r2scan_gap_at_one_k_point_ev": 0.138, "largest_force_left_ev_angstrom": 0.092, "structure_from_learned_potential": {"lattice_angstrom": [[9.228, 5.328, 0.0], [-9.228, 5.328, 0.0], [0.0, 0.0, 46.206]], "sites_fractional": [["Si", 0.0015, 0.5057, 0.5931], ["Si", 0.1689, 0.838, 0.5915], ["Si", 0.9975, 0.0006, 0.5919], ["Si", 0.1651, 0.3386, 0.5924], ["Si", 0.3331, 0.6721, 0.5933], ["Si", 0.3311, 0.1696, 0.5928], ["Si", 0.4983, 0.5006, 0.5936], ["Si", 0.6647, 0.8354, 0.5925], ["Si", 0.5049, 0.0055, 0.5927], ["Si", 0.6658, 0.3348, 0.5937], ["Si", 0.8338, 0.6701, 0.5941], ["Si", 0.8344, 0.1708, 0.5943], ["C", 0.1681, 0.6709, 0.5789], ["C", 0.3363, 0.0053, 0.5794], ["C", 0.1645, 0.1694, 0.5794], ["C", 0.3335, 0.5043, 0.58], ["C", 0.4993, 0.836, 0.5791], ["C", 0.4987, 0.3348, 0.5797], ["C", 0.6662, 0.6677, 0.5802], ["C", 0.8322, 0.0027, 0.5796], ["C", 0.6694, 0.1709, 0.5794], ["C", 0.8322, 0.5033, 0.5801], ["C", 0.9993, 0.8347, 0.5793], ["C", 0.999, 0.3366, 0.5795], ["Si", 0.167, 0.6671, 0.5384], ["Si", 0.3343, 0.0011, 0.5386], ["Si", 0.1662, 0.1672, 0.5385], ["Si", 0.3334, 0.501, 0.5388], ["Si", 0.4996, 0.8336, 0.5385], ["Si", 0.4999, 0.3335, 0.5388], ["Si", 0.6666, 0.6665, 0.539], ["Si", 0.8329, 0.0008, 0.5387], ["Si", 0.6674, 0.1675, 0.5388], ["Si", 0.8329, 0.5006, 0.5391], ["Si", 0.9994, 0.8329, 0.5385], ["Si", 0.9993, 0.3336, 0.5388], ["C", 0.1667, 0.5, 0.5251], ["C", 0.3333, 0.8333, 0.5251], ["C", 0.1667, 1.0, 0.5251], ["C", 0.3333, 0.3333, 0.5251], ["C", 0.5, 0.6667, 0.5251], ["C", 0.5, 0.1667, 0.5251], ["C", 0.6667, 0.5, 0.5251], ["C", 0.8333, 0.8333, 0.5251], ["C", 0.6667, 1.0, 0.5251], ["C", 0.8333, 0.3333, 0.5251], ["C", 0.0, 0.6667, 0.5251], ["C", 0.0, 0.1667, 0.5251], ["Si", 0.1667, 0.5, 0.4841], ["Si", 0.3333, 0.8333, 0.4841], ["Si", 0.1667, 1.0, 0.4841], ["Si", 0.3333, 0.3333, 0.4841], ["Si", 0.5, 0.6667, 0.4841], ["Si", 0.5, 0.1667, 0.4841], ["Si", 0.6667, 0.5, 0.4841], ["Si", 0.8333, 0.8333, 0.4841], ["Si", 0.6667, 1.0, 0.4841], ["Si", 0.8333, 0.3333, 0.4841], ["Si", 0.0, 0.6667, 0.4841], ["Si", 0.0, 0.1667, 0.4841], ["C", 0.1667, 0.6667, 0.4705], ["C", 0.3333, 0.0, 0.4705], ["C", 0.1667, 0.1667, 0.4705], ["C", 0.3333, 0.5, 0.4705], ["C", 0.5, 0.8333, 0.4705], ["C", 0.5, 0.3333, 0.4705], ["C", 0.6667, 0.6667, 0.4705], ["C", 0.8333, 0.0, 0.4705], ["C", 0.6667, 0.1667, 0.4705], ["C", 0.8333, 0.5, 0.4705], ["C", 0.0, 0.8333, 0.4705], ["C", 0.0, 0.3333, 0.4705], ["Si", 0.1667, 0.6667, 0.4296], ["Si", 0.3333, 0.0, 0.4296], ["Si", 0.1667, 0.1667, 0.4296], ["Si", 0.3333, 0.5, 0.4296], ["Si", 0.5, 0.8333, 0.4296], ["Si", 0.5, 0.3333, 0.4296], ["Si", 0.6667, 0.6667, 0.4296], ["Si", 0.8333, 0.0, 0.4296], ["Si", 0.6667, 0.1667, 0.4296], ["Si", 0.8333, 0.5, 0.4296], ["Si", 0.0, 0.8333, 0.4296], ["Si", 0.0, 0.3333, 0.4296], ["C", 1.0, 0.5, 0.4161], ["C", 0.1667, 0.8333, 0.4161], ["C", 0.0, 0.0, 0.4161], ["C", 0.1667, 0.3333, 0.4161], ["C", 0.3333, 0.6667, 0.4161], ["C", 0.3333, 0.1667, 0.4161], ["C", 0.5, 0.5, 0.4161], ["C", 0.6667, 0.8333, 0.4161], ["C", 0.5, 1.0, 0.4161], ["C", 0.6667, 0.3333, 0.4161], ["C", 0.8333, 0.6667, 0.4161], ["C", 0.8333, 0.1667, 0.4161], ["Si", 1.0, 0.5, 0.3751], ["Si", 0.1667, 0.8333, 0.3751], ["Si", 0.0, 0.0, 0.3751], ["Si", 0.1667, 0.3333, 0.3751], ["Si", 0.3333, 0.6667, 0.3751], ["Si", 0.3333, 0.1667, 0.3751], ["Si", 0.5, 0.5, 0.3751], ["Si", 0.6667, 0.8333, 0.3751], ["Si", 0.5, 1.0, 0.3751], ["Si", 0.6667, 0.3333, 0.3751], ["Si", 0.8333, 0.6667, 0.3751], ["Si", 0.8333, 0.1667, 0.3751], ["C", 0.1667, 0.6667, 0.3615], ["C", 0.3333, 0.0, 0.3615], ["C", 0.1667, 0.1667, 0.3615], ["C", 0.3333, 0.5, 0.3615], ["C", 0.5, 0.8333, 0.3615], ["C", 0.5, 0.3333, 0.3615], ["C", 0.6667, 0.6667, 0.3615], ["C", 0.8333, 0.0, 0.3615], ["C", 0.6667, 0.1667, 0.3615], ["C", 0.8333, 0.5, 0.3615], ["C", 0.0, 0.8333, 0.3615], ["C", 0.0, 0.3333, 0.3615], ["H", 0.1667, 0.6667, 0.3383], ["H", 0.3333, 0.0, 0.3383], ["H", 0.1667, 0.1667, 0.3383], ["H", 0.3333, 0.5, 0.3383], ["H", 0.5, 0.8333, 0.3383], ["H", 0.5, 0.3333, 0.3383], ["H", 0.6667, 0.6667, 0.3383], ["H", 0.8333, 0.0, 0.3383], ["H", 0.6667, 0.1667, 0.3383], ["H", 0.8333, 0.5, 0.3383], ["H", 0.0, 0.8333, 0.3383], ["H", 0.0, 0.3333, 0.3383], ["Si", 0.9995, 0.5, 0.0009], ["Si", 0.1645, 0.8335, 0.9997], ["Si", 0.9992, 0.9979, 0.9975], ["Si", 0.1652, 0.3284, 0.0002], ["Si", 0.3337, 0.6678, 0.0008], ["Si", 0.3324, 0.1658, 0.0], ["Si", 0.4979, 0.5027, 0.001], ["Si", 0.6728, 0.8396, 0.9991], ["Si", 0.5, 0.9981, 0.9985], ["Si", 0.6662, 0.3347, 0.9997], ["Si", 0.8311, 0.6657, 0.9987], ["Si", 0.8346, 0.1731, 0.9981], ["C", 0.1662, 0.6678, 0.0136], ["C", 0.3333, 0.9992, 0.0131], ["C", 0.1656, 0.1634, 0.0133], ["C", 0.3303, 0.4991, 0.0142], ["C", 0.5019, 0.8339, 0.0133], ["C", 0.4995, 0.3344, 0.0133], ["C", 0.6668, 0.669, 0.0134], ["C", 0.8369, 0.0061, 0.0126], ["C", 0.6655, 0.1672, 0.0126], ["C", 0.8326, 0.4997, 0.0134], ["C", 0.9979, 0.8322, 0.0131], ["C", 0.0009, 0.3344, 0.0138], ["Si", 0.1665, 0.667, 0.0545], ["Si", 0.3333, 0.9998, 0.054], ["Si", 0.1659, 0.1655, 0.0541], ["Si", 0.3326, 0.4998, 0.0546], ["Si", 0.5007, 0.8337, 0.0541], ["Si", 0.5, 0.3334, 0.0543], ["Si", 0.6671, 0.6676, 0.0541], ["Si", 0.8343, 0.0015, 0.0536], ["Si", 0.6665, 0.1665, 0.0538], ["Si", 0.8331, 0.5, 0.0543], ["Si", 0.9994, 0.8334, 0.0539], ["Si", 0.9999, 0.333, 0.0543], ["C", 0.1667, 0.5, 0.068], ["C", 0.3333, 0.8333, 0.068], ["C", 0.1667, 1.0, 0.068], ["C", 0.3333, 0.3333, 0.068], ["C", 0.5, 0.6667, 0.068], ["C", 0.5, 0.1667, 0.068], ["C", 0.6667, 0.5, 0.068], ["C", 0.8333, 0.8333, 0.068], ["C", 0.6667, 1.0, 0.068], ["C", 0.8333, 0.3333, 0.068], ["C", 0.0, 0.6667, 0.068], ["C", 0.0, 0.1667, 0.068], ["Si", 0.1667, 0.5, 0.109], ["Si", 0.3333, 0.8333, 0.109], ["Si", 0.1667, 1.0, 0.109], ["Si", 0.3333, 0.3333, 0.109], ["Si", 0.5, 0.6667, 0.109], ["Si", 0.5, 0.1667, 0.109], ["Si", 0.6667, 0.5, 0.109], ["Si", 0.8333, 0.8333, 0.109], ["Si", 0.6667, 1.0, 0.109], ["Si", 0.8333, 0.3333, 0.109], ["Si", 0.0, 0.6667, 0.109], ["Si", 0.0, 0.1667, 0.109], ["C", 0.1667, 0.6667, 0.1226], ["C", 0.3333, 0.0, 0.1226], ["C", 0.1667, 0.1667, 0.1226], ["C", 0.3333, 0.5, 0.1226], ["C", 0.5, 0.8333, 0.1226], ["C", 0.5, 0.3333, 0.1226], ["C", 0.6667, 0.6667, 0.1226], ["C", 0.8333, 0.0, 0.1226], ["C", 0.6667, 0.1667, 0.1226], ["C", 0.8333, 0.5, 0.1226], ["C", 0.0, 0.8333, 0.1226], ["C", 0.0, 0.3333, 0.1226], ["Si", 0.1667, 0.6667, 0.1635], ["Si", 0.3333, 0.0, 0.1635], ["Si", 0.1667, 0.1667, 0.1635], ["Si", 0.3333, 0.5, 0.1635], ["Si", 0.5, 0.8333, 0.1635], ["Si", 0.5, 0.3333, 0.1635], ["Si", 0.6667, 0.6667, 0.1635], ["Si", 0.8333, 0.0, 0.1635], ["Si", 0.6667, 0.1667, 0.1635], ["Si", 0.8333, 0.5, 0.1635], ["Si", 0.0, 0.8333, 0.1635], ["Si", 0.0, 0.3333, 0.1635], ["C", 1.0, 0.5, 0.177], ["C", 0.1667, 0.8333, 0.177], ["C", 0.0, 0.0, 0.177], ["C", 0.1667, 0.3333, 0.177], ["C", 0.3333, 0.6667, 0.177], ["C", 0.3333, 0.1667, 0.177], ["C", 0.5, 0.5, 0.177], ["C", 0.6667, 0.8333, 0.177], ["C", 0.5, 1.0, 0.177], ["C", 0.6667, 0.3333, 0.177], ["C", 0.8333, 0.6667, 0.177], ["C", 0.8333, 0.1667, 0.177], ["Si", 1.0, 0.5, 0.218], ["Si", 0.1667, 0.8333, 0.218], ["Si", 0.0, 0.0, 0.218], ["Si", 0.1667, 0.3333, 0.218], ["Si", 0.3333, 0.6667, 0.218], ["Si", 0.3333, 0.1667, 0.218], ["Si", 0.5, 0.5, 0.218], ["Si", 0.6667, 0.8333, 0.218], ["Si", 0.5, 1.0, 0.218], ["Si", 0.6667, 0.3333, 0.218], ["Si", 0.8333, 0.6667, 0.218], ["Si", 0.8333, 0.1667, 0.218], ["C", 0.1667, 0.6667, 0.2316], ["C", 0.3333, 0.0, 0.2316], ["C", 0.1667, 0.1667, 0.2316], ["C", 0.3333, 0.5, 0.2316], ["C", 0.5, 0.8333, 0.2316], ["C", 0.5, 0.3333, 0.2316], ["C", 0.6667, 0.6667, 0.2316], ["C", 0.8333, 0.0, 0.2316], ["C", 0.6667, 0.1667, 0.2316], ["C", 0.8333, 0.5, 0.2316], ["C", 0.0, 0.8333, 0.2316], ["C", 0.0, 0.3333, 0.2316], ["H", 0.1667, 0.6667, 0.2548], ["H", 0.3333, 0.0, 0.2548], ["H", 0.1667, 0.1667, 0.2548], ["H", 0.3333, 0.5, 0.2548], ["H", 0.5, 0.8333, 0.2548], ["H", 0.5, 0.3333, 0.2548], ["H", 0.6667, 0.6667, 0.2548], ["H", 0.8333, 0.0, 0.2548], ["H", 0.6667, 0.1667, 0.2548], ["H", 0.8333, 0.5, 0.2548], ["H", 0.0, 0.8333, 0.2548], ["H", 0.0, 0.3333, 0.2548], ["O", 0.6393, 0.3095, 0.7356], ["O", 0.7561, 0.7259, 0.7378], ["O", 0.8363, 0.1729, 0.6297], ["La", 0.871, 0.0583, 0.9261], ["O", 0.6649, 0.4976, 0.6758], ["O", 0.4694, 0.4701, 0.7358], ["O", 0.4959, 0.9872, 0.9634], ["In", 0.0137, 0.8336, 0.6552], ["O", 0.4052, 0.4783, 0.8485], ["O", 0.396, 0.1306, 0.7973], ["O", 0.2697, 0.8334, 0.7985], ["O", 0.4646, 0.7272, 0.7858], ["In", 0.3737, 0.2773, 0.8287], ["O", 0.0732, 0.8957, 0.8445], ["O", 0.1641, 0.836, 0.964], ["O", 0.2433, 0.6015, 0.7405], ["O", 0.3204, 0.1747, 0.6285], ["O", 0.1746, 0.815, 0.6819], ["O", 0.4941, 0.4955, 0.6293], ["In", 0.2249, 0.627, 0.7859], ["O", 0.9952, 0.9876, 0.9624], ["In", 0.5583, 0.627, 0.8075], ["In", 0.5507, 0.866, 0.8637], ["O", 0.6598, 0.8337, 0.6278], ["O", 0.8271, 0.0296, 0.8075], ["In", 0.5879, 0.2065, 0.8769], ["In", 0.0315, 0.1966, 0.793], ["O", 0.4667, 0.1845, 0.9133], ["O", 0.7816, 0.6793, 0.8053], ["In", 0.2982, 0.9359, 0.8388], ["In", 0.1171, 0.66, 0.715], ["O", 0.5696, 0.5242, 0.9107], ["La", 0.5054, 0.7339, 0.7276], ["O", 0.4878, 0.504, 0.9658], ["In", 0.2482, 0.3464, 0.7262], ["O", 0.0753, 0.0083, 0.6852], ["In", 0.6448, 0.6734, 0.6575], ["O", 0.5582, 0.0463, 0.8437], ["In", 0.4956, 0.3504, 0.9402], ["O", 0.637, 0.9007, 0.9032], ["O", 0.7787, 0.1755, 0.6909], ["La", 0.5971, 0.0199, 0.7909], ["In", 0.6827, 0.5183, 0.7196], ["O", 0.3307, 0.6637, 0.9652], ["In", 0.6111, 0.5543, 0.8687], ["O", 0.0938, 0.8315, 0.7371], ["In", 0.3426, 0.9983, 0.9391], ["O", 0.0194, 0.9573, 0.7814], ["O", 0.8359, 0.6828, 0.6305], ["In", 0.1663, 0.4828, 0.9443], ["O", 0.2657, 0.1629, 0.7416], ["O", 0.9726, 0.5801, 0.7774], ["O", 0.0075, 0.5148, 0.6276], ["In", 0.4727, 0.286, 0.7621], ["O", 0.0654, 0.4939, 0.8539], ["O", 0.1764, 0.85, 0.6267], ["O", 0.4407, 0.1355, 0.6831], ["In", 0.8963, 0.8902, 0.8241], ["In", 0.91, 0.7294, 0.7673], ["In", 0.3494, 0.8641, 0.6542], ["O", 0.8396, 0.1953, 0.9629], ["O", 0.2773, 0.3253, 0.6814], ["In", 0.1417, 0.6618, 0.8872], ["O", 0.756, 0.2656, 0.7904], ["O", 0.824, 0.6548, 0.9638], ["O", 0.0019, 0.4998, 0.9648], ["O", 0.6513, 0.3976, 0.8513], ["In", 0.2259, 0.9709, 0.7722], ["O", 0.2464, 0.5471, 0.9039], ["La", 0.8753, 0.4524, 0.8233], ["O", 0.1953, 0.8848, 0.9051], ["In", 0.5797, 0.0942, 0.7135], ["O", 0.3383, 0.1674, 0.9644], ["O", 0.9547, 0.5898, 0.9118], ["O", 0.9975, 0.9947, 0.6277], ["La", 0.8895, 0.9832, 0.7245], ["In", 0.1417, 0.1681, 0.6527], ["La", 0.5215, 0.6998, 0.9325], ["O", 0.3486, 0.1278, 0.8603], ["O", 0.7669, 0.8689, 0.6825], ["In", 0.1298, 0.0277, 0.8829], ["O", 0.7776, 0.2499, 0.8991], ["In", 0.491, 0.3143, 0.6567], ["O", 0.0981, 0.2037, 0.892], ["La", 0.863, 0.3987, 0.6648], ["O", 0.067, 0.4114, 0.7934], ["O", 0.1554, 0.228, 0.8291], ["La", 0.8949, 0.3601, 0.7497], ["In", 0.2553, 0.0146, 0.7087], ["O", 0.1647, 0.3429, 0.6281], ["O", 0.3314, 0.6799, 0.6292], ["O", 0.9301, 0.8921, 0.904], ["In", 0.8299, 0.3844, 0.9343], ["O", 0.1062, 0.495, 0.6859], ["O", 0.1612, 0.3161, 0.9649], ["In", 0.9826, 0.7842, 0.935], ["O", 0.6605, 0.3312, 0.6289], ["O", 0.8912, 0.5294, 0.7134], ["In", 0.6987, 0.0028, 0.6586], ["O", 0.4835, 0.4188, 0.795], ["O", 0.4639, 0.6267, 0.6831], ["In", 0.2729, 0.5108, 0.6605], ["O", 0.3983, 0.9926, 0.7411], ["O", 0.6801, 0.9919, 0.7424], ["O", 0.3258, 0.7789, 0.8603], ["O", 0.6851, 0.8523, 0.9641], ["O", 0.5049, 0.9033, 0.686], ["O", 0.6647, 0.3435, 0.9636], ["In", 0.1785, 0.3841, 0.8651], ["O", 0.6582, 0.7564, 0.8466], ["O", 0.5168, 0.0069, 0.628], ["O", 0.0392, 0.2327, 0.745]]}, "structure_after_r2scan": {"lattice_angstrom": [[9.228, 5.328, 0.0], [-9.228, 5.328, 0.0], [0.0, 0.0, 46.206]], "sites_fractional": [["Si", 0.0027, 0.5039, 0.5928], ["Si", 0.1708, 0.8359, 0.5909], ["Si", 0.9976, 0.9972, 0.5922], ["Si", 0.1646, 0.3341, 0.5923], ["Si", 0.3334, 0.668, 0.5927], ["Si", 0.3315, 0.1661, 0.5927], ["Si", 0.4982, 0.4976, 0.5936], ["Si", 0.6653, 0.8331, 0.5929], ["Si", 0.506, 0.0038, 0.5926], ["Si", 0.6665, 0.3325, 0.5933], ["Si", 0.8345, 0.6671, 0.5938], ["Si", 0.8349, 0.1683, 0.5943], ["C", 0.1688, 0.6685, 0.5786], ["C", 0.3374, 0.0034, 0.5791], ["C", 0.1646, 0.166, 0.5796], ["C", 0.3333, 0.5005, 0.5799], ["C", 0.5002, 0.8337, 0.5793], ["C", 0.499, 0.3326, 0.5798], ["C", 0.6663, 0.6656, 0.5805], ["C", 0.8325, 0.0002, 0.5799], ["C", 0.6702, 0.1691, 0.5794], ["C", 0.833, 0.501, 0.58], ["C", 0.0001, 0.8323, 0.5794], ["C", 0.9996, 0.3344, 0.5796], ["Si", 0.1672, 0.6668, 0.5382], ["Si", 0.3347, 0.001, 0.5384], ["Si", 0.1661, 0.1665, 0.5385], ["Si", 0.3333, 0.5002, 0.5387], ["Si", 0.4999, 0.8333, 0.5385], ["Si", 0.4998, 0.333, 0.5388], ["Si", 0.6666, 0.6661, 0.539], ["Si", 0.833, 0.0003, 0.5388], ["Si", 0.6676, 0.1672, 0.5387], ["Si", 0.8331, 0.5002, 0.5389], ["Si", 0.9995, 0.8326, 0.5384], ["Si", 0.9993, 0.3332, 0.5387], ["C", 0.1667, 0.5, 0.5251], ["C", 0.3333, 0.8333, 0.5251], ["C", 0.1667, 1.0, 0.5251], ["C", 0.3333, 0.3333, 0.5251], ["C", 0.5, 0.6667, 0.5251], ["C", 0.5, 0.1667, 0.5251], ["C", 0.6667, 0.5, 0.5251], ["C", 0.8333, 0.8333, 0.5251], ["C", 0.6667, 1.0, 0.5251], ["C", 0.8333, 0.3333, 0.5251], ["C", 0.0, 0.6667, 0.5251], ["C", 0.0, 0.1667, 0.5251], ["Si", 0.1667, 0.5, 0.4841], ["Si", 0.3333, 0.8333, 0.4841], ["Si", 0.1667, 1.0, 0.4841], ["Si", 0.3333, 0.3333, 0.4841], ["Si", 0.5, 0.6667, 0.4841], ["Si", 0.5, 0.1667, 0.4841], ["Si", 0.6667, 0.5, 0.4841], ["Si", 0.8333, 0.8333, 0.4841], ["Si", 0.6667, 1.0, 0.4841], ["Si", 0.8333, 0.3333, 0.4841], ["Si", 0.0, 0.6667, 0.4841], ["Si", 0.0, 0.1667, 0.4841], ["C", 0.1667, 0.6667, 0.4705], ["C", 0.3333, 0.0, 0.4705], ["C", 0.1667, 0.1667, 0.4705], ["C", 0.3333, 0.5, 0.4705], ["C", 0.5, 0.8333, 0.4705], ["C", 0.5, 0.3333, 0.4705], ["C", 0.6667, 0.6667, 0.4705], ["C", 0.8333, 0.0, 0.4705], ["C", 0.6667, 0.1667, 0.4705], ["C", 0.8333, 0.5, 0.4705], ["C", 0.0, 0.8333, 0.4705], ["C", 0.0, 0.3333, 0.4705], ["Si", 0.1667, 0.6667, 0.4296], ["Si", 0.3333, 0.0, 0.4296], ["Si", 0.1667, 0.1667, 0.4296], ["Si", 0.3333, 0.5, 0.4296], ["Si", 0.5, 0.8333, 0.4296], ["Si", 0.5, 0.3333, 0.4296], ["Si", 0.6667, 0.6667, 0.4296], ["Si", 0.8333, 0.0, 0.4296], ["Si", 0.6667, 0.1667, 0.4296], ["Si", 0.8333, 0.5, 0.4296], ["Si", 0.0, 0.8333, 0.4296], ["Si", 0.0, 0.3333, 0.4296], ["C", 1.0, 0.5, 0.4161], ["C", 0.1667, 0.8333, 0.4161], ["C", 0.0, 0.0, 0.4161], ["C", 0.1667, 0.3333, 0.4161], ["C", 0.3333, 0.6667, 0.4161], ["C", 0.3333, 0.1667, 0.4161], ["C", 0.5, 0.5, 0.4161], ["C", 0.6667, 0.8333, 0.4161], ["C", 0.5, 1.0, 0.4161], ["C", 0.6667, 0.3333, 0.4161], ["C", 0.8333, 0.6667, 0.4161], ["C", 0.8333, 0.1667, 0.4161], ["Si", 1.0, 0.5, 0.3751], ["Si", 0.1667, 0.8333, 0.3751], ["Si", 0.0, 0.0, 0.3751], ["Si", 0.1667, 0.3333, 0.3751], ["Si", 0.3333, 0.6667, 0.3751], ["Si", 0.3333, 0.1667, 0.3751], ["Si", 0.5, 0.5, 0.3751], ["Si", 0.6667, 0.8333, 0.3751], ["Si", 0.5, 1.0, 0.3751], ["Si", 0.6667, 0.3333, 0.3751], ["Si", 0.8333, 0.6667, 0.3751], ["Si", 0.8333, 0.1667, 0.3751], ["C", 0.1667, 0.6667, 0.3615], ["C", 0.3333, 0.0, 0.3615], ["C", 0.1667, 0.1667, 0.3615], ["C", 0.3333, 0.5, 0.3615], ["C", 0.5, 0.8333, 0.3615], ["C", 0.5, 0.3333, 0.3615], ["C", 0.6667, 0.6667, 0.3615], ["C", 0.8333, 0.0, 0.3615], ["C", 0.6667, 0.1667, 0.3615], ["C", 0.8333, 0.5, 0.3615], ["C", 0.0, 0.8333, 0.3615], ["C", 0.0, 0.3333, 0.3615], ["H", 0.1667, 0.6667, 0.3383], ["H", 0.3333, 0.0, 0.3383], ["H", 0.1667, 0.1667, 0.3383], ["H", 0.3333, 0.5, 0.3383], ["H", 0.5, 0.8333, 0.3383], ["H", 0.5, 0.3333, 0.3383], ["H", 0.6667, 0.6667, 0.3383], ["H", 0.8333, 0.0, 0.3383], ["H", 0.6667, 0.1667, 0.3383], ["H", 0.8333, 0.5, 0.3383], ["H", 0.0, 0.8333, 0.3383], ["H", 0.0, 0.3333, 0.3383], ["Si", 0.9949, 0.4964, 0.0028], ["Si", 0.1641, 0.8313, 0.0004], ["Si", 0.9993, 0.9978, 0.9984], ["Si", 0.1652, 0.3311, 0.9994], ["Si", 0.3343, 0.6676, 0.0009], ["Si", 0.3311, 0.1638, 1.0], ["Si", 0.4975, 0.4993, 0.0013], ["Si", 0.6704, 0.8359, 0.9994], ["Si", 0.5011, 0.9979, 0.9992], ["Si", 0.6653, 0.3328, 0.0006], ["Si", 0.8305, 0.6644, 0.9993], ["Si", 0.8345, 0.1684, 0.999], ["C", 0.1654, 0.6654, 0.0137], ["C", 0.3328, 0.9979, 0.0132], ["C", 0.1658, 0.165, 0.0129], ["C", 0.331, 0.499, 0.014], ["C", 0.5017, 0.8331, 0.0135], ["C", 0.4981, 0.3315, 0.0135], ["C", 0.6658, 0.6666, 0.0134], ["C", 0.835, 0.0021, 0.013], ["C", 0.6666, 0.1663, 0.013], ["C", 0.8299, 0.4987, 0.0144], ["C", 0.998, 0.8312, 0.0132], ["C", 0.9996, 0.3316, 0.0142], ["Si", 0.1666, 0.6666, 0.0546], ["Si", 0.3332, 0.9996, 0.0542], ["Si", 0.1662, 0.1663, 0.054], ["Si", 0.3327, 0.4997, 0.0545], ["Si", 0.5006, 0.8333, 0.0543], ["Si", 0.4996, 0.3328, 0.0545], ["Si", 0.6668, 0.6671, 0.0542], ["Si", 0.8338, 0.0006, 0.0539], ["Si", 0.6668, 0.1664, 0.0541], ["Si", 0.8323, 0.4998, 0.0548], ["Si", 0.9994, 0.833, 0.0541], ["Si", 0.9999, 0.3323, 0.0546], ["C", 0.1667, 0.5, 0.068], ["C", 0.3333, 0.8333, 0.068], ["C", 0.1667, 1.0, 0.068], ["C", 0.3333, 0.3333, 0.068], ["C", 0.5, 0.6667, 0.068], ["C", 0.5, 0.1667, 0.068], ["C", 0.6667, 0.5, 0.068], ["C", 0.8333, 0.8333, 0.068], ["C", 0.6667, 1.0, 0.068], ["C", 0.8333, 0.3333, 0.068], ["C", 0.0, 0.6667, 0.068], ["C", 0.0, 0.1667, 0.068], ["Si", 0.1667, 0.5, 0.109], ["Si", 0.3333, 0.8333, 0.109], ["Si", 0.1667, 1.0, 0.109], ["Si", 0.3333, 0.3333, 0.109], ["Si", 0.5, 0.6667, 0.109], ["Si", 0.5, 0.1667, 0.109], ["Si", 0.6667, 0.5, 0.109], ["Si", 0.8333, 0.8333, 0.109], ["Si", 0.6667, 1.0, 0.109], ["Si", 0.8333, 0.3333, 0.109], ["Si", 0.0, 0.6667, 0.109], ["Si", 0.0, 0.1667, 0.109], ["C", 0.1667, 0.6667, 0.1226], ["C", 0.3333, 0.0, 0.1226], ["C", 0.1667, 0.1667, 0.1226], ["C", 0.3333, 0.5, 0.1226], ["C", 0.5, 0.8333, 0.1226], ["C", 0.5, 0.3333, 0.1226], ["C", 0.6667, 0.6667, 0.1226], ["C", 0.8333, 0.0, 0.1226], ["C", 0.6667, 0.1667, 0.1226], ["C", 0.8333, 0.5, 0.1226], ["C", 0.0, 0.8333, 0.1226], ["C", 0.0, 0.3333, 0.1226], ["Si", 0.1667, 0.6667, 0.1635], ["Si", 0.3333, 0.0, 0.1635], ["Si", 0.1667, 0.1667, 0.1635], ["Si", 0.3333, 0.5, 0.1635], ["Si", 0.5, 0.8333, 0.1635], ["Si", 0.5, 0.3333, 0.1635], ["Si", 0.6667, 0.6667, 0.1635], ["Si", 0.8333, 0.0, 0.1635], ["Si", 0.6667, 0.1667, 0.1635], ["Si", 0.8333, 0.5, 0.1635], ["Si", 0.0, 0.8333, 0.1635], ["Si", 0.0, 0.3333, 0.1635], ["C", 1.0, 0.5, 0.177], ["C", 0.1667, 0.8333, 0.177], ["C", 0.0, 0.0, 0.177], ["C", 0.1667, 0.3333, 0.177], ["C", 0.3333, 0.6667, 0.177], ["C", 0.3333, 0.1667, 0.177], ["C", 0.5, 0.5, 0.177], ["C", 0.6667, 0.8333, 0.177], ["C", 0.5, 1.0, 0.177], ["C", 0.6667, 0.3333, 0.177], ["C", 0.8333, 0.6667, 0.177], ["C", 0.8333, 0.1667, 0.177], ["Si", 1.0, 0.5, 0.218], ["Si", 0.1667, 0.8333, 0.218], ["Si", 0.0, 0.0, 0.218], ["Si", 0.1667, 0.3333, 0.218], ["Si", 0.3333, 0.6667, 0.218], ["Si", 0.3333, 0.1667, 0.218], ["Si", 0.5, 0.5, 0.218], ["Si", 0.6667, 0.8333, 0.218], ["Si", 0.5, 1.0, 0.218], ["Si", 0.6667, 0.3333, 0.218], ["Si", 0.8333, 0.6667, 0.218], ["Si", 0.8333, 0.1667, 0.218], ["C", 0.1667, 0.6667, 0.2316], ["C", 0.3333, 0.0, 0.2316], ["C", 0.1667, 0.1667, 0.2316], ["C", 0.3333, 0.5, 0.2316], ["C", 0.5, 0.8333, 0.2316], ["C", 0.5, 0.3333, 0.2316], ["C", 0.6667, 0.6667, 0.2316], ["C", 0.8333, 0.0, 0.2316], ["C", 0.6667, 0.1667, 0.2316], ["C", 0.8333, 0.5, 0.2316], ["C", 0.0, 0.8333, 0.2316], ["C", 0.0, 0.3333, 0.2316], ["H", 0.1667, 0.6667, 0.2548], ["H", 0.3333, 0.0, 0.2548], ["H", 0.1667, 0.1667, 0.2548], ["H", 0.3333, 0.5, 0.2548], ["H", 0.5, 0.8333, 0.2548], ["H", 0.5, 0.3333, 0.2548], ["H", 0.6667, 0.6667, 0.2548], ["H", 0.8333, 0.0, 0.2548], ["H", 0.6667, 0.1667, 0.2548], ["H", 0.8333, 0.5, 0.2548], ["H", 0.0, 0.8333, 0.2548], ["H", 0.0, 0.3333, 0.2548], ["O", 0.6476, 0.2942, 0.7403], ["O", 0.7615, 0.6998, 0.7392], ["O", 0.8388, 0.1704, 0.63], ["La", 0.873, 0.0278, 0.9273], ["O", 0.6694, 0.4888, 0.6759], ["O", 0.4763, 0.4531, 0.7366], ["O", 0.5041, 0.9929, 0.9641], ["In", 0.0213, 0.8251, 0.6538], ["O", 0.3625, 0.3955, 0.8548], ["O", 0.3987, 0.1107, 0.7961], ["O", 0.2946, 0.8139, 0.7955], ["O", 0.4934, 0.7167, 0.7813], ["In", 0.3399, 0.2337, 0.8267], ["O", 0.0873, 0.8453, 0.8446], ["O", 0.1658, 0.8306, 0.9644], ["O", 0.2547, 0.5674, 0.738], ["O", 0.3212, 0.1671, 0.6288], ["O", 0.1844, 0.8018, 0.6804], ["O", 0.4927, 0.491, 0.6296], ["In", 0.252, 0.6073, 0.7838], ["O", 0.9968, 0.9909, 0.9635], ["In", 0.6042, 0.6253, 0.8006], ["In", 0.5549, 0.8295, 0.8618], ["O", 0.6625, 0.8296, 0.6285], ["O", 0.8199, 0.9705, 0.8031], ["In", 0.5906, 0.1801, 0.8766], ["In", 0.0029, 0.1877, 0.795], ["O", 0.4697, 0.172, 0.9126], ["O", 0.8149, 0.6588, 0.8041], ["In", 0.3161, 0.9123, 0.8366], ["In", 0.1313, 0.6389, 0.7122], ["O", 0.5733, 0.5064, 0.9097], ["La", 0.5247, 0.7294, 0.7251], ["O", 0.4893, 0.495, 0.9659], ["In", 0.2536, 0.3399, 0.7259], ["O", 0.0809, 0.9937, 0.6852], ["In", 0.6532, 0.6674, 0.6569], ["O", 0.5658, 0.0157, 0.8423], ["In", 0.4951, 0.3388, 0.9401], ["O", 0.6454, 0.8691, 0.9007], ["O", 0.7867, 0.1765, 0.6912], ["La", 0.6122, 0.9905, 0.79], ["In", 0.6838, 0.494, 0.7195], ["O", 0.3344, 0.6682, 0.965], ["In", 0.5818, 0.4997, 0.8666], ["O", 0.1128, 0.8008, 0.7348], ["In", 0.3463, 0.9903, 0.94], ["O", 0.0313, 0.9141, 0.775], ["O", 0.8373, 0.6775, 0.6306], ["In", 0.1545, 0.5012, 0.9451], ["O", 0.2703, 0.1465, 0.7399], ["O", 0.9917, 0.5456, 0.7758], ["O", 0.0109, 0.5153, 0.6275], ["In", 0.4681, 0.2748, 0.7631], ["O", 0.0543, 0.4593, 0.8581], ["O", 0.1828, 0.8476, 0.6262], ["O", 0.455, 0.1403, 0.6846], ["In", 0.9539, 0.8889, 0.8182], ["In", 0.9268, 0.6907, 0.7636], ["In", 0.3572, 0.8538, 0.6523], ["O", 0.8398, 0.1793, 0.9632], ["O", 0.2827, 0.3143, 0.6812], ["In", 0.1571, 0.65, 0.8855], ["O", 0.8186, 0.2343, 0.7922], ["O", 0.822, 0.6542, 0.9643], ["O", 0.9826, 0.4893, 0.9673], ["O", 0.6716, 0.376, 0.8518], ["In", 0.2434, 0.9466, 0.7694], ["O", 0.258, 0.5357, 0.9054], ["La", 0.8952, 0.442, 0.8243], ["O", 0.2159, 0.8613, 0.9046], ["In", 0.5872, 0.0862, 0.7128], ["O", 0.3364, 0.1607, 0.9641], ["O", 0.9909, 0.5589, 0.9158], ["O", 0.9961, 0.9868, 0.6282], ["La", 0.9088, 0.9644, 0.7278], ["In", 0.1427, 0.1584, 0.6526], ["La", 0.5203, 0.6787, 0.9327], ["O", 0.352, 0.0984, 0.8586], ["O", 0.7682, 0.8576, 0.685], ["In", 0.1373, 0.9906, 0.8825], ["O", 0.7723, 0.2165, 0.9007], ["In", 0.4924, 0.3088, 0.656], ["O", 0.0869, 0.1574, 0.8903], ["La", 0.8628, 0.3894, 0.6628], ["O", 0.121, 0.409, 0.8005], ["O", 0.1146, 0.1236, 0.8217], ["La", 0.9005, 0.3357, 0.7455], ["In", 0.2637, 0.0001, 0.707], ["O", 0.1629, 0.3326, 0.6282], ["O", 0.3339, 0.6709, 0.6287], ["O", 0.9466, 0.862, 0.9056], ["In", 0.8182, 0.3375, 0.9374], ["O", 0.1089, 0.4729, 0.6846], ["O", 0.1619, 0.3323, 0.964], ["In", 0.9868, 0.7432, 0.9355], ["O", 0.663, 0.3296, 0.6286], ["O", 0.8979, 0.5144, 0.7137], ["In", 0.711, 0.9983, 0.6592], ["O", 0.4833, 0.4022, 0.7982], ["O", 0.4685, 0.615, 0.6824], ["In", 0.2814, 0.4992, 0.6587], ["O", 0.4072, 0.9694, 0.7387], ["O", 0.6992, 0.9873, 0.7413], ["O", 0.3315, 0.7459, 0.8566], ["O", 0.6793, 0.8427, 0.964], ["O", 0.5141, 0.898, 0.6849], ["O", 0.6628, 0.3369, 0.9644], ["In", 0.1723, 0.3617, 0.8739], ["O", 0.6206, 0.6896, 0.8441], ["O", 0.5205, 0.0077, 0.6279], ["O", 0.0435, 0.2165, 0.7453]]}, "definitions": "The barrier for holes is the channel's valence edge less the insulator's, and that for electrons is the insulator's conduction edge less the channel's. By our own rule, the glass's valence edge passes over one filled level for every 20 anions, which in oxides usually puts it 0.2 to 0.7 eV under the highest, and with nitrogen can put it further. Its conduction edge passes over up to as many empty levels that are spread over fewer than ten atoms.", "run_times": ["r²SCAN and HSE06 on the channel's crystal (8 atoms): 8 s on 16 vCPUs (Intel Xeon).", "melt, quench and vibrations of the glass with PET-MAD, 6 runs (110 atoms): 834 to 1,153 s each on 4 vCPUs (Intel Xeon).", "r²SCAN relaxation of the glass in the DFT code, 6 runs (110 atoms): 163 to 472 s each on 16 vCPUs (AMD EPYC, Intel Xeon).", "levels of the glass in the DFT code, once with HSE06 and twice with dielectric-dependent PBE0, 6 runs (110 atoms): 335 to 518 s each on 16 vCPUs (AMD EPYC).", "melt and quench of the insulator on the channel with PET-MAD, 10 runs (280 atoms): 1,301 to 2,198 s each on 16 vCPUs (AMD EPYC).", "r²SCAN relaxation of the stack in the DFT code, 10 runs (376 atoms): 198 to 679 s each on 16 vCPUs (AMD EPYC, Intel Xeon)."]}